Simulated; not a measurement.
{"material": "amorphous Be₀.₉Ga₀.₁O₁.₀₅ on GaN", "family": "amorphous insulators on GaN and silicon carbide", "design": {"channel": "GaN", "host": "Be", "guest": "Ga", "share": 0.1, "nitrogen": 0}, "what": "one periodic stack of amorphous Be₀.₉Ga₀.₁O₁.₀₅ and GaN(0001), with two interfaces", "formula": "Be68Ga128H18N120O89", "method": "Quenched from the melt with the learned potential PET-MAD, and partly relaxed in r²SCAN with the channel's inner planes held. The barriers use this stack's line-up, HSE06 edges for the channel, and dielectric-dependent PBE0 edges for the vibrating glass. The channel is two mirrored halves, whose backs are capped with hydrogen and face each other across a gap.", "check_against_measurements": {"summary": "Barriers for holes were compared with 18 photoemission values from three groups, mostly of simple oxides on GaN. A change of insulator within one group's values was 0.63 eV off, against 1.03 eV for predicting no change, but among the metal oxides alone it was hardly better than predicting no change. Barriers for electrons failed the same check (1.6 eV off, no better than no change), and oxynitrides, the interface's own dipole and the other properties are unchecked.", "properties": {"barrier for holes": {"bar": "missed, with an error in a change of 0.63 eV, where 0.5 was allowed and predicting no change gives 1.03", "least_change_taken_as_resolved": "0.65 eV"}}, "failed": {"barrier for electrons": "an error in a change of 1.63 eV, against a bar of 0.50 and 1.60 for predicting no change"}}, "known_limit": "Against 12 measured cases on GaN and SiC, ten of this method's conduction edges were within about 0.8 eV, as often high as low. MgO's was about 3 eV too low, and that of an oxide of Al and Ti 1.5 eV too high. So a change in the barrier for electrons between insulators was no better than predicting none.", "caveats": ["By our own rule, a cell is partly crystallised if its cations' strongest Bragg peak is over half a perfect crystal's. Glassy ones have 0.15 to 0.4 of it, and some lie between.", "The hybrid's gaps of these glasses can miss those of real films by about 2 eV either way. Silica's is 9.9 eV against a measured 8.9 (Afanas'ev and Stesmans, 2000), and MgO's barriers on GaN are 2.3 eV for holes and 0.1 for electrons, against a measured 1.2 and 2.8 (Supardan and colleagues, 2019)."], "quench_ps": 14.1, "partly_crystallised": false, "strongest_bragg_peak_of_the_cations": 0.126, "barriers_ev": {"electrons": 3.127, "holes": 1.164}, "r2scan_gap_at_one_k_point_ev": 1.928, "largest_force_left_ev_angstrom": 0.125, "structure_from_learned_potential": {"lattice_angstrom": [[9.567, 5.524, 0.0], [-9.567, 5.524, 0.0], [0.0, 0.0, 46.416]], "sites_fractional": [["Ga", 0.9943, 0.4915, 0.6055], ["Ga", 0.1729, 0.8306, 0.6057], ["Ga", 0.999, 0.0024, 0.6059], ["Ga", 0.1695, 0.3389, 0.6017], ["Ga", 0.3406, 0.6685, 0.6021], ["Ga", 0.3382, 0.1734, 0.6043], ["Ga", 0.5041, 0.5053, 0.6013], ["Ga", 0.6686, 0.8363, 0.6035], ["Ga", 0.5036, 0.0044, 0.605], ["Ga", 0.6705, 0.3388, 0.6029], ["Ga", 0.8454, 0.6681, 0.605], ["Ga", 0.8302, 0.1645, 0.6032], ["N", 0.1662, 0.6605, 0.592], ["N", 0.3354, 0.0026, 0.592], ["N", 0.1675, 0.1676, 0.5919], ["N", 0.3387, 0.5043, 0.588], ["N", 0.5038, 0.8377, 0.59], ["N", 0.5024, 0.3369, 0.5895], ["N", 0.6769, 0.6724, 0.5916], ["N", 0.8336, 0.9997, 0.5899], ["N", 0.666, 0.1701, 0.5901], ["N", 0.8371, 0.5019, 0.5891], ["N", 0.0094, 0.8396, 0.592], ["N", 0.9982, 0.3298, 0.5898], ["Ga", 0.1656, 0.6652, 0.549], ["Ga", 0.3337, 0.0002, 0.5491], ["Ga", 0.1664, 0.1661, 0.5489], ["Ga", 0.3339, 0.5006, 0.547], ["Ga", 0.5009, 0.8344, 0.5481], ["Ga", 0.5004, 0.3334, 0.5479], ["Ga", 0.669, 0.6679, 0.5486], ["Ga", 0.8337, 0.0002, 0.5482], ["Ga", 0.6664, 0.1671, 0.5483], ["Ga", 0.834, 0.5003, 0.548], ["Ga", 0.0015, 0.8344, 0.5493], ["Ga", 0.9992, 0.3332, 0.5482], ["N", 0.0, 0.5, 0.5347], ["N", 0.1667, 0.8333, 0.5347], ["N", 0.0, 0.0, 0.5347], ["N", 0.1667, 0.3333, 0.5347], ["N", 0.3333, 0.6667, 0.5347], ["N", 0.3333, 0.1667, 0.5347], ["N", 0.5, 0.5, 0.5347], ["N", 0.6667, 0.8333, 0.5347], ["N", 0.5, 0.0, 0.5347], ["N", 0.6667, 0.3333, 0.5347], ["N", 0.8333, 0.6667, 0.5347], ["N", 0.8333, 0.1667, 0.5347], ["Ga", 0.0, 0.5, 0.4926], ["Ga", 0.1667, 0.8333, 0.4926], ["Ga", 0.0, 0.0, 0.4926], ["Ga", 0.1667, 0.3333, 0.4926], ["Ga", 0.3333, 0.6667, 0.4926], ["Ga", 0.3333, 0.1667, 0.4926], ["Ga", 0.5, 0.5, 0.4926], ["Ga", 0.6667, 0.8333, 0.4926], ["Ga", 0.5, 0.0, 0.4926], ["Ga", 0.6667, 0.3333, 0.4926], ["Ga", 0.8333, 0.6667, 0.4926], ["Ga", 0.8333, 0.1667, 0.4926], ["N", 0.1667, 0.6667, 0.4788], ["N", 0.3333, 1.0, 0.4788], ["N", 0.1667, 0.1667, 0.4788], ["N", 0.3333, 0.5, 0.4788], ["N", 0.5, 0.8333, 0.4788], ["N", 0.5, 0.3333, 0.4788], ["N", 0.6667, 0.6667, 0.4788], ["N", 0.8333, 1.0, 0.4788], ["N", 0.6667, 0.1667, 0.4788], ["N", 0.8333, 0.5, 0.4788], ["N", 0.0, 0.8333, 0.4788], ["N", 1.0, 0.3333, 0.4788], ["Ga", 0.1667, 0.6667, 0.4366], ["Ga", 0.3333, 1.0, 0.4366], ["Ga", 0.1667, 0.1667, 0.4366], ["Ga", 0.3333, 0.5, 0.4366], ["Ga", 0.5, 0.8333, 0.4366], ["Ga", 0.5, 0.3333, 0.4366], ["Ga", 0.6667, 0.6667, 0.4366], ["Ga", 0.8333, 1.0, 0.4366], ["Ga", 0.6667, 0.1667, 0.4366], ["Ga", 0.8333, 0.5, 0.4366], ["Ga", 0.0, 0.8333, 0.4366], ["Ga", 1.0, 0.3333, 0.4366], ["N", 0.0, 0.5, 0.4228], ["N", 0.1667, 0.8333, 0.4228], ["N", 0.0, 0.0, 0.4228], ["N", 0.1667, 0.3333, 0.4228], ["N", 0.3333, 0.6667, 0.4228], ["N", 0.3333, 0.1667, 0.4228], ["N", 0.5, 0.5, 0.4228], ["N", 0.6667, 0.8333, 0.4228], ["N", 0.5, 0.0, 0.4228], ["N", 0.6667, 0.3333, 0.4228], ["N", 0.8333, 0.6667, 0.4228], ["N", 0.8333, 0.1667, 0.4228], ["Ga", 0.0, 0.5, 0.3807], ["Ga", 0.1667, 0.8333, 0.3807], ["Ga", 0.0, 0.0, 0.3807], ["Ga", 0.1667, 0.3333, 0.3807], ["Ga", 0.3333, 0.6667, 0.3807], ["Ga", 0.3333, 0.1667, 0.3807], ["Ga", 0.5, 0.5, 0.3807], ["Ga", 0.6667, 0.8333, 0.3807], ["Ga", 0.5, 0.0, 0.3807], ["Ga", 0.6667, 0.3333, 0.3807], ["Ga", 0.8333, 0.6667, 0.3807], ["Ga", 0.8333, 0.1667, 0.3807], ["N", 0.1667, 0.6667, 0.3669], ["N", 0.3333, 1.0, 0.3669], ["N", 0.1667, 0.1667, 0.3669], ["N", 0.3333, 0.5, 0.3669], ["N", 0.5, 0.8333, 0.3669], ["N", 0.5, 0.3333, 0.3669], ["N", 0.6667, 0.6667, 0.3669], ["N", 0.8333, 1.0, 0.3669], ["N", 0.6667, 0.1667, 0.3669], ["N", 0.8333, 0.5, 0.3669], ["N", 0.0, 0.8333, 0.3669], ["N", 1.0, 0.3333, 0.3669], ["H", 0.3333, 1.0, 0.3449], ["H", 0.1667, 0.1667, 0.3449], ["H", 0.3333, 0.5, 0.3449], ["H", 0.5, 0.8333, 0.3449], ["H", 0.6667, 0.6667, 0.3449], ["H", 0.6667, 0.1667, 0.3449], ["H", 0.8333, 0.5, 0.3449], ["H", 0.0, 0.8333, 0.3449], ["H", 1.0, 0.3333, 0.3449], ["Ga", 0.9948, 0.4925, 0.0025], ["Ga", 0.1643, 0.8276, 0.0011], ["Ga", 0.0006, 0.9976, 0.0016], ["Ga", 0.1673, 0.3349, 0.0038], ["Ga", 0.3308, 0.6586, 0.999], ["Ga", 0.3356, 0.1699, 0.9981], ["Ga", 0.4968, 0.4955, 0.0001], ["Ga", 0.6647, 0.8313, 0.9992], ["Ga", 0.4908, 0.9993, 0.9973], ["Ga", 0.6643, 0.3292, 0.9996], ["Ga", 0.833, 0.6693, 0.0003], ["Ga", 0.8319, 0.162, 0.0015], ["N", 0.1653, 0.6603, 0.0136], ["N", 0.3273, 0.9993, 0.0135], ["N", 0.1676, 0.165, 0.0138], ["N", 0.3342, 0.4998, 0.0157], ["N", 0.4955, 0.8334, 0.0117], ["N", 0.5014, 0.3317, 0.0141], ["N", 0.6644, 0.6648, 0.0131], ["N", 0.8313, 0.9953, 0.014], ["N", 0.6626, 0.1601, 0.0131], ["N", 0.8285, 0.4991, 0.0138], ["N", 0.0007, 0.8322, 0.0147], ["N", 0.9959, 0.3285, 0.0157], ["Ga", 0.1674, 0.666, 0.056], ["Ga", 0.3331, 0.0006, 0.0555], ["Ga", 0.1678, 0.1661, 0.056], ["Ga", 0.3343, 0.501, 0.0568], ["Ga", 0.4992, 0.8339, 0.0548], ["Ga", 0.5001, 0.333, 0.0558], ["Ga", 0.6662, 0.6663, 0.0555], ["Ga", 0.8327, 0.9991, 0.0561], ["Ga", 0.6654, 0.1653, 0.0555], ["Ga", 0.8318, 0.4997, 0.056], ["Ga", 0.0004, 0.8331, 0.0565], ["Ga", 0.9993, 0.3327, 0.0571], ["N", 0.0, 0.5, 0.0697], ["N", 0.1667, 0.8333, 0.0697], ["N", 0.0, 0.0, 0.0697], ["N", 0.1667, 0.3333, 0.0697], ["N", 0.3333, 0.6667, 0.0697], ["N", 0.3333, 0.1667, 0.0697], ["N", 0.5, 0.5, 0.0697], ["N", 0.6667, 0.8333, 0.0697], ["N", 0.5, 0.0, 0.0697], ["N", 0.6667, 0.3333, 0.0697], ["N", 0.8333, 0.6667, 0.0697], ["N", 0.8333, 0.1667, 0.0697], ["Ga", 0.0, 0.5, 0.1119], ["Ga", 0.1667, 0.8333, 0.1119], ["Ga", 0.0, 0.0, 0.1119], ["Ga", 0.1667, 0.3333, 0.1119], ["Ga", 0.3333, 0.6667, 0.1119], ["Ga", 0.3333, 0.1667, 0.1119], ["Ga", 0.5, 0.5, 0.1119], ["Ga", 0.6667, 0.8333, 0.1119], ["Ga", 0.5, 0.0, 0.1119], ["Ga", 0.6667, 0.3333, 0.1119], ["Ga", 0.8333, 0.6667, 0.1119], ["Ga", 0.8333, 0.1667, 0.1119], ["N", 0.1667, 0.6667, 0.1257], ["N", 0.3333, 1.0, 0.1257], ["N", 0.1667, 0.1667, 0.1257], ["N", 0.3333, 0.5, 0.1257], ["N", 0.5, 0.8333, 0.1257], ["N", 0.5, 0.3333, 0.1257], ["N", 0.6667, 0.6667, 0.1257], ["N", 0.8333, 1.0, 0.1257], ["N", 0.6667, 0.1667, 0.1257], ["N", 0.8333, 0.5, 0.1257], ["N", 0.0, 0.8333, 0.1257], ["N", 1.0, 0.3333, 0.1257], ["Ga", 0.1667, 0.6667, 0.1679], ["Ga", 0.3333, 1.0, 0.1679], ["Ga", 0.1667, 0.1667, 0.1679], ["Ga", 0.3333, 0.5, 0.1679], ["Ga", 0.5, 0.8333, 0.1679], ["Ga", 0.5, 0.3333, 0.1679], ["Ga", 0.6667, 0.6667, 0.1679], ["Ga", 0.8333, 1.0, 0.1679], ["Ga", 0.6667, 0.1667, 0.1679], ["Ga", 0.8333, 0.5, 0.1679], ["Ga", 0.0, 0.8333, 0.1679], ["Ga", 1.0, 0.3333, 0.1679], ["N", 0.0, 0.5, 0.1817], ["N", 0.1667, 0.8333, 0.1817], ["N", 0.0, 0.0, 0.1817], ["N", 0.1667, 0.3333, 0.1817], ["N", 0.3333, 0.6667, 0.1817], ["N", 0.3333, 0.1667, 0.1817], ["N", 0.5, 0.5, 0.1817], ["N", 0.6667, 0.8333, 0.1817], ["N", 0.5, 0.0, 0.1817], ["N", 0.6667, 0.3333, 0.1817], ["N", 0.8333, 0.6667, 0.1817], ["N", 0.8333, 0.1667, 0.1817], ["Ga", 0.0, 0.5, 0.2238], ["Ga", 0.1667, 0.8333, 0.2238], ["Ga", 0.0, 0.0, 0.2238], ["Ga", 0.1667, 0.3333, 0.2238], ["Ga", 0.3333, 0.6667, 0.2238], ["Ga", 0.3333, 0.1667, 0.2238], ["Ga", 0.5, 0.5, 0.2238], ["Ga", 0.6667, 0.8333, 0.2238], ["Ga", 0.5, 0.0, 0.2238], ["Ga", 0.6667, 0.3333, 0.2238], ["Ga", 0.8333, 0.6667, 0.2238], ["Ga", 0.8333, 0.1667, 0.2238], ["N", 0.1667, 0.6667, 0.2376], ["N", 0.3333, 1.0, 0.2376], ["N", 0.1667, 0.1667, 0.2376], ["N", 0.3333, 0.5, 0.2376], ["N", 0.5, 0.8333, 0.2376], ["N", 0.5, 0.3333, 0.2376], ["N", 0.6667, 0.6667, 0.2376], ["N", 0.8333, 1.0, 0.2376], ["N", 0.6667, 0.1667, 0.2376], ["N", 0.8333, 0.5, 0.2376], ["N", 0.0, 0.8333, 0.2376], ["N", 1.0, 0.3333, 0.2376], ["H", 0.3333, 1.0, 0.2596], ["H", 0.1667, 0.1667, 0.2596], ["H", 0.3333, 0.5, 0.2596], ["H", 0.5, 0.8333, 0.2596], ["H", 0.6667, 0.6667, 0.2596], ["H", 0.6667, 0.1667, 0.2596], ["H", 0.8333, 0.5, 0.2596], ["H", 0.0, 0.8333, 0.2596], ["H", 1.0, 0.3333, 0.2596], ["O", 0.3883, 0.9385, 0.7767], ["O", 0.2667, 0.9456, 0.9141], ["O", 0.6146, 0.3442, 0.8158], ["Be", 0.1503, 0.8595, 0.6684], ["O", 0.9342, 0.4341, 0.6432], ["Be", 0.0191, 0.2252, 0.7063], ["O", 0.7956, 0.6067, 0.8385], ["Be", 0.4091, 0.876, 0.8563], ["O", 0.6586, 0.2926, 0.9598], ["Be", 0.473, 0.3022, 0.8285], ["Be", 0.9356, 0.7411, 0.7601], ["O", 0.4767, 0.9952, 0.8793], ["O", 0.8588, 0.4168, 0.8179], ["Be", 0.0977, 0.8745, 0.7211], ["O", 0.304, 0.4658, 0.6847], ["Be", 0.0657, 0.2402, 0.8413], ["O", 0.6825, 0.7161, 0.8137], ["O", 0.1621, 0.0024, 0.67], ["O", 0.7495, 0.8767, 0.7241], ["O", 0.9781, 0.4565, 0.8687], ["O", 0.0403, 0.0855, 0.821], ["Be", 0.1448, 0.1219, 0.7942], ["O", 0.9993, 0.0752, 0.7031], ["O", 0.053, 0.8331, 0.8244], ["O", 0.421, 0.0809, 0.686], ["O", 0.477, 0.7862, 0.8101], ["O", 0.7177, 0.2228, 0.7757], ["O", 0.9424, 0.8475, 0.9117], ["O", 0.8938, 0.652, 0.642], ["Be", 0.2776, 0.9776, 0.7644], ["Be", 0.8117, 0.8422, 0.8882], ["O", 0.0636, 0.4814, 0.773], ["Be", 0.15, 0.4886, 0.8005], ["Be", 0.029, 0.0156, 0.6749], ["O", 0.3495, 0.6321, 0.9594], ["Be", 0.6563, 0.2649, 0.7478], ["Be", 0.5188, 0.0307, 0.6756], ["O", 0.8349, 0.6199, 0.7804], ["O", 0.5234, 0.8554, 0.9245], ["Ga", 0.8231, 0.3139, 0.9444], ["Be", 0.8345, 0.376, 0.8846], ["O", 0.1608, 0.7988, 0.9607], ["O", 0.2161, 0.8135, 0.6445], ["Be", 0.0668, 0.2324, 0.7565], ["O", 0.2471, 0.975, 0.731], ["O", 0.9058, 0.1423, 0.8533], ["Be", 0.336, 0.6212, 0.705], ["O", 0.6516, 0.8188, 0.9596], ["O", 0.0099, 0.2974, 0.6791], ["Be", 0.4127, 0.0521, 0.9], ["O", 0.9393, 0.5635, 0.9121], ["O", 0.7054, 0.3679, 0.8707], ["O", 0.9513, 0.992, 0.6444], ["Be", 0.7423, 0.4383, 0.8394], ["Be", 0.39, 0.6212, 0.7631], ["O", 0.1076, 0.6117, 0.8209], ["Be", 0.6208, 0.8012, 0.7975], ["Be", 0.5556, 0.2783, 0.8822], ["Ga", 0.0259, 0.1798, 0.9484], ["Be", 0.4908, 0.7506, 0.9485], ["Be", 0.6782, 0.0126, 0.6555], ["Be", 0.3334, 0.4051, 0.8448], ["O", 0.0673, 0.7359, 0.8688], ["Ga", 0.1066, 0.8927, 0.8931], ["O", 0.7508, 0.9782, 0.8048], ["Be", 0.9397, 0.7377, 0.8477], ["O", 0.7858, 0.9614, 0.9061], ["O", 0.6751, 0.3794, 0.6421], ["O", 0.3703, 0.2007, 0.9587], ["O", 0.0882, 0.3726, 0.8248], ["Be", 0.4905, 0.8783, 0.8948], ["O", 0.3146, 0.5304, 0.7926], ["Be", 0.8166, 0.8708, 0.6574], ["Be", 0.7545, 0.6324, 0.8063], ["O", 0.5295, 0.4293, 0.6953], ["Be", 0.4993, 0.1796, 0.9461], ["Be", 0.5292, 0.742, 0.6629], ["O", 0.5293, 0.9949, 0.6436], ["O", 0.1988, 0.4018, 0.6385], ["O", 0.5009, 0.2012, 0.9118], ["Be", 0.7311, 0.7192, 0.8464], ["Be", 0.0432, 0.9657, 0.8416], ["Be", 0.9278, 0.8571, 0.9444], ["Be", 0.9124, 0.2925, 0.6559], ["O", 0.9548, 0.8488, 0.7351], ["O", 0.0671, 0.7654, 0.694], ["O", 0.6595, 0.7214, 0.8754], ["Be", 0.4607, 0.5228, 0.6947], ["O", 0.3126, 0.8641, 0.832], ["Be", 0.392, 0.8614, 0.8044], ["Be", 0.2947, 0.3767, 0.7932], ["Be", 0.723, 0.3121, 0.8021], ["O", 0.9629, 0.4785, 0.9629], ["O", 0.8523, 0.7989, 0.6809], ["Be", 0.2938, 0.9179, 0.9453], ["Be", 0.6426, 0.7247, 0.7397], ["O", 0.048, 0.2118, 0.9099], ["Be", 0.8708, 0.478, 0.7148], ["Be", 0.1132, 0.4791, 0.7405], ["Be", 0.0133, 0.5916, 0.8837], ["O", 0.0811, 0.7652, 0.7707], ["Ga", 0.9905, 0.6456, 0.9461], ["O", 0.5088, 0.1455, 0.7405], ["O", 0.8207, 0.5326, 0.688], ["Be", 0.2864, 0.7343, 0.6583], ["Ga", 0.981, 0.5746, 0.7893], ["Be", 0.3175, 0.4717, 0.9499], ["O", 0.993, 0.0036, 0.9609], ["O", 0.6706, 0.8493, 0.6462], ["Be", 0.875, 0.0416, 0.8265], ["Ga", 0.5239, 0.3767, 0.6581], ["O", 0.4333, 0.2496, 0.8605], ["Be", 0.5077, 0.6809, 0.8675], ["Be", 0.1112, 0.8737, 0.7948], ["Ga", 0.7703, 0.0825, 0.7727], ["O", 0.1993, 0.0244, 0.7857], ["O", 0.8158, 0.2585, 0.9069], ["O", 0.8931, 0.8555, 0.8568], ["O", 0.8061, 0.1499, 0.6426], ["O", 0.3736, 0.2126, 0.6438], ["O", 0.7316, 0.4003, 0.7313], ["O", 0.2132, 0.29, 0.8647], ["Be", 0.1993, 0.3076, 0.8986], ["O", 0.6996, 0.6339, 0.7265], ["Be", 0.8306, 0.4905, 0.6542], ["O", 0.4381, 0.7684, 0.8717], ["Be", 0.1194, 0.6593, 0.7026], ["O", 0.3599, 0.336, 0.8176], ["Be", 0.0026, 0.4503, 0.836], ["O", 0.86, 0.1772, 0.9611], ["O", 0.1835, 0.2551, 0.7766], ["Be", 0.679, 0.4934, 0.7131], ["O", 0.6246, 0.9906, 0.7468], ["Be", 0.3921, 0.3354, 0.9433], ["Be", 0.3915, 0.0763, 0.7187], ["O", 0.5518, 0.7117, 0.7648], ["O", 0.0252, 0.5326, 0.7201], ["Ga", 0.8744, 0.1401, 0.8916], ["O", 0.928, 0.0881, 0.7574], ["O", 0.2932, 0.5831, 0.737], ["O", 0.161, 0.0306, 0.8661], ["O", 0.6322, 0.001, 0.6888], ["Be", 0.2743, 0.183, 0.8639], ["Be", 0.3177, 0.0998, 0.6671], ["O", 0.2598, 0.6928, 0.6894], ["O", 0.4429, 0.0128, 0.9589], ["O", 0.0728, 0.3219, 0.7319], ["O", 0.4565, 0.4697, 0.962], ["Be", 0.4076, 0.6311, 0.8184], ["Be", 0.3464, 0.5113, 0.6506], ["Be", 0.8103, 0.7773, 0.7133], ["Be", 0.6613, 0.9505, 0.7178], ["Be", 0.6772, 0.9028, 0.9303], ["Be", 0.513, 0.0252, 0.7572], ["O", 0.3814, 0.6791, 0.6433], ["O", 0.5047, 0.6835, 0.6938], ["O", 0.4868, 0.511, 0.6413], ["O", 0.417, 0.561, 0.8461], ["Be", 0.1585, 0.3798, 0.6703], ["O", 0.8773, 0.7128, 0.9612], ["Be", 0.9157, 0.987, 0.7316], ["O", 0.3174, 0.3812, 0.92], ["Be", 0.9006, 0.6891, 0.6757], ["Be", 0.1539, 0.7601, 0.8363], ["O", 0.1676, 0.3421, 0.9643]]}, "structure_after_r2scan": {"lattice_angstrom": [[9.567, 5.524, 0.0], [-9.567, 5.524, 0.0], [0.0, 0.0, 46.416]], "sites_fractional": [["Ga", 0.9932, 0.4913, 0.6057], ["Ga", 0.1718, 0.8303, 0.6056], ["Ga", 0.9974, 0.0014, 0.6062], ["Ga", 0.1691, 0.3394, 0.602], ["Ga", 0.3397, 0.6684, 0.6025], ["Ga", 0.3375, 0.1732, 0.6046], ["Ga", 0.5033, 0.5048, 0.6017], ["Ga", 0.6676, 0.8362, 0.6039], ["Ga", 0.5028, 0.0043, 0.6052], ["Ga", 0.6693, 0.3385, 0.6031], ["Ga", 0.8442, 0.6674, 0.6051], ["Ga", 0.8293, 0.1644, 0.6033], ["N", 0.1656, 0.6603, 0.5919], ["N", 0.3348, 0.0027, 0.5919], ["N", 0.1666, 0.1675, 0.5922], ["N", 0.3385, 0.5046, 0.5881], ["N", 0.5031, 0.8377, 0.5901], ["N", 0.5014, 0.3368, 0.5895], ["N", 0.6757, 0.6723, 0.5917], ["N", 0.8327, 0.9995, 0.5901], ["N", 0.6653, 0.17, 0.5901], ["N", 0.8361, 0.5013, 0.589], ["N", 0.0083, 0.8393, 0.592], ["N", 0.9975, 0.3296, 0.5899], ["Ga", 0.1655, 0.665, 0.5491], ["Ga", 0.3337, 0.0003, 0.5493], ["Ga", 0.1662, 0.166, 0.5491], ["Ga", 0.334, 0.5008, 0.5472], ["Ga", 0.5009, 0.8345, 0.5483], ["Ga", 0.5003, 0.3334, 0.548], ["Ga", 0.669, 0.668, 0.5488], ["Ga", 0.8335, 0.0001, 0.5484], ["Ga", 0.6663, 0.1672, 0.5485], ["Ga", 0.8339, 0.5002, 0.5481], ["Ga", 0.0014, 0.8344, 0.5494], ["Ga", 0.9991, 0.3332, 0.5483], ["N", 0.0, 0.5, 0.5347], ["N", 0.1667, 0.8333, 0.5347], ["N", 0.0, 0.0, 0.5347], ["N", 0.1667, 0.3333, 0.5347], ["N", 0.3333, 0.6667, 0.5347], ["N", 0.3333, 0.1667, 0.5347], ["N", 0.5, 0.5, 0.5347], ["N", 0.6667, 0.8333, 0.5347], ["N", 0.5, 0.0, 0.5347], ["N", 0.6667, 0.3333, 0.5347], ["N", 0.8333, 0.6667, 0.5347], ["N", 0.8333, 0.1667, 0.5347], ["Ga", 0.0, 0.5, 0.4926], ["Ga", 0.1667, 0.8333, 0.4926], ["Ga", 0.0, 0.0, 0.4926], ["Ga", 0.1667, 0.3333, 0.4926], ["Ga", 0.3333, 0.6667, 0.4926], ["Ga", 0.3333, 0.1667, 0.4926], ["Ga", 0.5, 0.5, 0.4926], ["Ga", 0.6667, 0.8333, 0.4926], ["Ga", 0.5, 0.0, 0.4926], ["Ga", 0.6667, 0.3333, 0.4926], ["Ga", 0.8333, 0.6667, 0.4926], ["Ga", 0.8333, 0.1667, 0.4926], ["N", 0.1667, 0.6667, 0.4788], ["N", 0.3333, 1.0, 0.4788], ["N", 0.1667, 0.1667, 0.4788], ["N", 0.3333, 0.5, 0.4788], ["N", 0.5, 0.8333, 0.4788], ["N", 0.5, 0.3333, 0.4788], ["N", 0.6667, 0.6667, 0.4788], ["N", 0.8333, 1.0, 0.4788], ["N", 0.6667, 0.1667, 0.4788], ["N", 0.8333, 0.5, 0.4788], ["N", 0.0, 0.8333, 0.4788], ["N", 1.0, 0.3333, 0.4788], ["Ga", 0.1667, 0.6667, 0.4366], ["Ga", 0.3333, 1.0, 0.4366], ["Ga", 0.1667, 0.1667, 0.4366], ["Ga", 0.3333, 0.5, 0.4366], ["Ga", 0.5, 0.8333, 0.4366], ["Ga", 0.5, 0.3333, 0.4366], ["Ga", 0.6667, 0.6667, 0.4366], ["Ga", 0.8333, 1.0, 0.4366], ["Ga", 0.6667, 0.1667, 0.4366], ["Ga", 0.8333, 0.5, 0.4366], ["Ga", 0.0, 0.8333, 0.4366], ["Ga", 1.0, 0.3333, 0.4366], ["N", 0.0, 0.5, 0.4228], ["N", 0.1667, 0.8333, 0.4228], ["N", 0.0, 0.0, 0.4228], ["N", 0.1667, 0.3333, 0.4228], ["N", 0.3333, 0.6667, 0.4228], ["N", 0.3333, 0.1667, 0.4228], ["N", 0.5, 0.5, 0.4228], ["N", 0.6667, 0.8333, 0.4228], ["N", 0.5, 0.0, 0.4228], ["N", 0.6667, 0.3333, 0.4228], ["N", 0.8333, 0.6667, 0.4228], ["N", 0.8333, 0.1667, 0.4228], ["Ga", 0.0, 0.5, 0.3807], ["Ga", 0.1667, 0.8333, 0.3807], ["Ga", 0.0, 0.0, 0.3807], ["Ga", 0.1667, 0.3333, 0.3807], ["Ga", 0.3333, 0.6667, 0.3807], ["Ga", 0.3333, 0.1667, 0.3807], ["Ga", 0.5, 0.5, 0.3807], ["Ga", 0.6667, 0.8333, 0.3807], ["Ga", 0.5, 0.0, 0.3807], ["Ga", 0.6667, 0.3333, 0.3807], ["Ga", 0.8333, 0.6667, 0.3807], ["Ga", 0.8333, 0.1667, 0.3807], ["N", 0.1667, 0.6667, 0.3669], ["N", 0.3333, 1.0, 0.3669], ["N", 0.1667, 0.1667, 0.3669], ["N", 0.3333, 0.5, 0.3669], ["N", 0.5, 0.8333, 0.3669], ["N", 0.5, 0.3333, 0.3669], ["N", 0.6667, 0.6667, 0.3669], ["N", 0.8333, 1.0, 0.3669], ["N", 0.6667, 0.1667, 0.3669], ["N", 0.8333, 0.5, 0.3669], ["N", 0.0, 0.8333, 0.3669], ["N", 1.0, 0.3333, 0.3669], ["H", 0.3333, 1.0, 0.3449], ["H", 0.1667, 0.1667, 0.3449], ["H", 0.3333, 0.5, 0.3449], ["H", 0.5, 0.8333, 0.3449], ["H", 0.6667, 0.6667, 0.3449], ["H", 0.6667, 0.1667, 0.3449], ["H", 0.8333, 0.5, 0.3449], ["H", 0.0, 0.8333, 0.3449], ["H", 1.0, 0.3333, 0.3449], ["Ga", 0.9955, 0.4939, 0.0025], ["Ga", 0.1648, 0.829, 0.001], ["Ga", 0.0007, 0.9988, 0.0015], ["Ga", 0.1672, 0.3358, 0.0037], ["Ga", 0.331, 0.6592, 0.999], ["Ga", 0.3361, 0.171, 0.9981], ["Ga", 0.497, 0.4961, 0.0001], ["Ga", 0.665, 0.8322, 0.9993], ["Ga", 0.4913, 0.0008, 0.9974], ["Ga", 0.6654, 0.3307, 0.9993], ["Ga", 0.8333, 0.6702, 0.0005], ["Ga", 0.8319, 0.1639, 0.001], ["N", 0.166, 0.6617, 0.0137], ["N", 0.3278, 0.0004, 0.0136], ["N", 0.1681, 0.1661, 0.0138], ["N", 0.3345, 0.5004, 0.0157], ["N", 0.4957, 0.8342, 0.0118], ["N", 0.5022, 0.3325, 0.0141], ["N", 0.6645, 0.6656, 0.0132], ["N", 0.8315, 0.9971, 0.0139], ["N", 0.6631, 0.1615, 0.0131], ["N", 0.829, 0.5002, 0.0139], ["N", 0.0014, 0.8337, 0.0148], ["N", 0.9961, 0.3295, 0.0157], ["Ga", 0.1675, 0.6662, 0.0559], ["Ga", 0.333, 0.0008, 0.0554], ["Ga", 0.1679, 0.1662, 0.0559], ["Ga", 0.3342, 0.501, 0.0567], ["Ga", 0.4991, 0.834, 0.0547], ["Ga", 0.5003, 0.3332, 0.0556], ["Ga", 0.6661, 0.6663, 0.0555], ["Ga", 0.8327, 0.9994, 0.0559], ["Ga", 0.6655, 0.1655, 0.0553], ["Ga", 0.8316, 0.4998, 0.0559], ["Ga", 0.0005, 0.8334, 0.0564], ["Ga", 0.9993, 0.3327, 0.057], ["N", 0.0, 0.5, 0.0697], ["N", 0.1667, 0.8333, 0.0697], ["N", 0.0, 0.0, 0.0697], ["N", 0.1667, 0.3333, 0.0697], ["N", 0.3333, 0.6667, 0.0697], ["N", 0.3333, 0.1667, 0.0697], ["N", 0.5, 0.5, 0.0697], ["N", 0.6667, 0.8333, 0.0697], ["N", 0.5, 0.0, 0.0697], ["N", 0.6667, 0.3333, 0.0697], ["N", 0.8333, 0.6667, 0.0697], ["N", 0.8333, 0.1667, 0.0697], ["Ga", 0.0, 0.5, 0.1119], ["Ga", 0.1667, 0.8333, 0.1119], ["Ga", 0.0, 0.0, 0.1119], ["Ga", 0.1667, 0.3333, 0.1119], ["Ga", 0.3333, 0.6667, 0.1119], ["Ga", 0.3333, 0.1667, 0.1119], ["Ga", 0.5, 0.5, 0.1119], ["Ga", 0.6667, 0.8333, 0.1119], ["Ga", 0.5, 0.0, 0.1119], ["Ga", 0.6667, 0.3333, 0.1119], ["Ga", 0.8333, 0.6667, 0.1119], ["Ga", 0.8333, 0.1667, 0.1119], ["N", 0.1667, 0.6667, 0.1257], ["N", 0.3333, 1.0, 0.1257], ["N", 0.1667, 0.1667, 0.1257], ["N", 0.3333, 0.5, 0.1257], ["N", 0.5, 0.8333, 0.1257], ["N", 0.5, 0.3333, 0.1257], ["N", 0.6667, 0.6667, 0.1257], ["N", 0.8333, 1.0, 0.1257], ["N", 0.6667, 0.1667, 0.1257], ["N", 0.8333, 0.5, 0.1257], ["N", 0.0, 0.8333, 0.1257], ["N", 1.0, 0.3333, 0.1257], ["Ga", 0.1667, 0.6667, 0.1679], ["Ga", 0.3333, 1.0, 0.1679], ["Ga", 0.1667, 0.1667, 0.1679], ["Ga", 0.3333, 0.5, 0.1679], ["Ga", 0.5, 0.8333, 0.1679], ["Ga", 0.5, 0.3333, 0.1679], ["Ga", 0.6667, 0.6667, 0.1679], ["Ga", 0.8333, 1.0, 0.1679], ["Ga", 0.6667, 0.1667, 0.1679], ["Ga", 0.8333, 0.5, 0.1679], ["Ga", 0.0, 0.8333, 0.1679], ["Ga", 1.0, 0.3333, 0.1679], ["N", 0.0, 0.5, 0.1817], ["N", 0.1667, 0.8333, 0.1817], ["N", 0.0, 0.0, 0.1817], ["N", 0.1667, 0.3333, 0.1817], ["N", 0.3333, 0.6667, 0.1817], ["N", 0.3333, 0.1667, 0.1817], ["N", 0.5, 0.5, 0.1817], ["N", 0.6667, 0.8333, 0.1817], ["N", 0.5, 0.0, 0.1817], ["N", 0.6667, 0.3333, 0.1817], ["N", 0.8333, 0.6667, 0.1817], ["N", 0.8333, 0.1667, 0.1817], ["Ga", 0.0, 0.5, 0.2238], ["Ga", 0.1667, 0.8333, 0.2238], ["Ga", 0.0, 0.0, 0.2238], ["Ga", 0.1667, 0.3333, 0.2238], ["Ga", 0.3333, 0.6667, 0.2238], ["Ga", 0.3333, 0.1667, 0.2238], ["Ga", 0.5, 0.5, 0.2238], ["Ga", 0.6667, 0.8333, 0.2238], ["Ga", 0.5, 0.0, 0.2238], ["Ga", 0.6667, 0.3333, 0.2238], ["Ga", 0.8333, 0.6667, 0.2238], ["Ga", 0.8333, 0.1667, 0.2238], ["N", 0.1667, 0.6667, 0.2376], ["N", 0.3333, 1.0, 0.2376], ["N", 0.1667, 0.1667, 0.2376], ["N", 0.3333, 0.5, 0.2376], ["N", 0.5, 0.8333, 0.2376], ["N", 0.5, 0.3333, 0.2376], ["N", 0.6667, 0.6667, 0.2376], ["N", 0.8333, 1.0, 0.2376], ["N", 0.6667, 0.1667, 0.2376], ["N", 0.8333, 0.5, 0.2376], ["N", 0.0, 0.8333, 0.2376], ["N", 1.0, 0.3333, 0.2376], ["H", 0.3333, 1.0, 0.2596], ["H", 0.1667, 0.1667, 0.2596], ["H", 0.3333, 0.5, 0.2596], ["H", 0.5, 0.8333, 0.2596], ["H", 0.6667, 0.6667, 0.2596], ["H", 0.6667, 0.1667, 0.2596], ["H", 0.8333, 0.5, 0.2596], ["H", 0.0, 0.8333, 0.2596], ["H", 1.0, 0.3333, 0.2596], ["O", 0.377, 0.9209, 0.776], ["O", 0.2692, 0.9451, 0.9141], ["O", 0.614, 0.3441, 0.8155], ["Be", 0.1456, 0.8581, 0.6679], ["O", 0.9316, 0.4329, 0.6432], ["Be", 0.0162, 0.2254, 0.7066], ["O", 0.7961, 0.6071, 0.8389], ["Be", 0.4088, 0.8741, 0.8565], ["O", 0.6606, 0.2955, 0.9596], ["Be", 0.472, 0.3003, 0.8282], ["Be", 0.9446, 0.7478, 0.7604], ["O", 0.4783, 0.995, 0.8792], ["O", 0.8582, 0.4179, 0.8181], ["Be", 0.0922, 0.8743, 0.7193], ["O", 0.3008, 0.4639, 0.6847], ["Be", 0.064, 0.2395, 0.8415], ["O", 0.6848, 0.718, 0.814], ["O", 0.1616, 0.0033, 0.6702], ["O", 0.7462, 0.8746, 0.7244], ["O", 0.975, 0.4531, 0.8692], ["O", 0.039, 0.0843, 0.8212], ["Be", 0.1446, 0.1212, 0.7941], ["O", 0.9976, 0.0754, 0.703], ["O", 0.0525, 0.8341, 0.8258], ["O", 0.4207, 0.0825, 0.6867], ["O", 0.4746, 0.7837, 0.8112], ["O", 0.7199, 0.2251, 0.7757], ["O", 0.9442, 0.8457, 0.9124], ["O", 0.8927, 0.6509, 0.6419], ["Be", 0.25, 0.9402, 0.764], ["Be", 0.8094, 0.84, 0.8885], ["O", 0.063, 0.4827, 0.7734], ["Be", 0.1478, 0.4793, 0.7998], ["Be", 0.0338, 0.0252, 0.6746], ["O", 0.35, 0.6326, 0.9595], ["Be", 0.6504, 0.2594, 0.7483], ["Be", 0.5192, 0.0337, 0.6761], ["O", 0.8443, 0.6274, 0.7809], ["O", 0.5238, 0.8577, 0.9247], ["Ga", 0.8265, 0.322, 0.9432], ["Be", 0.8288, 0.3656, 0.8833], ["O", 0.161, 0.8013, 0.9608], ["O", 0.2145, 0.8142, 0.6443], ["Be", 0.064, 0.2312, 0.7565], ["O", 0.2402, 0.9651, 0.7302], ["O", 0.904, 0.1412, 0.8534], ["Be", 0.3325, 0.6236, 0.7054], ["O", 0.6508, 0.8189, 0.9598], ["O", 0.0074, 0.2967, 0.6791], ["Be", 0.4143, 0.0516, 0.9], ["O", 0.9315, 0.5542, 0.9133], ["O", 0.7029, 0.3649, 0.8701], ["O", 0.9493, 0.9883, 0.6449], ["Be", 0.7412, 0.438, 0.8392], ["Be", 0.3868, 0.6219, 0.7633], ["O", 0.1051, 0.6135, 0.8221], ["Be", 0.6195, 0.8014, 0.7982], ["Be", 0.5537, 0.2772, 0.8818], ["Ga", 0.0249, 0.1819, 0.9483], ["Be", 0.4906, 0.7517, 0.9485], ["Be", 0.6765, 0.0134, 0.6557], ["Be", 0.3344, 0.4033, 0.8449], ["O", 0.0635, 0.7324, 0.8702], ["Ga", 0.1077, 0.8919, 0.8936], ["O", 0.7492, 0.9782, 0.8047], ["Be", 0.9388, 0.7372, 0.8488], ["O", 0.7868, 0.9592, 0.9066], ["O", 0.6727, 0.3797, 0.6421], ["O", 0.3722, 0.2029, 0.9588], ["O", 0.0857, 0.3712, 0.825], ["Be", 0.4902, 0.8775, 0.8949], ["O", 0.3125, 0.5278, 0.7926], ["Be", 0.8131, 0.8685, 0.6581], ["Be", 0.7596, 0.637, 0.8066], ["O", 0.5247, 0.4286, 0.6957], ["Be", 0.5011, 0.1814, 0.946], ["Be", 0.5271, 0.7442, 0.6634], ["O", 0.5287, 0.9976, 0.6439], ["O", 0.1963, 0.4035, 0.6385], ["O", 0.501, 0.201, 0.9117], ["Be", 0.7303, 0.7193, 0.8467], ["Be", 0.0412, 0.966, 0.8425], ["Be", 0.9288, 0.8591, 0.9448], ["Be", 0.9101, 0.2922, 0.6561], ["O", 0.9521, 0.8462, 0.7346], ["O", 0.0597, 0.7624, 0.6929], ["O", 0.6572, 0.7189, 0.8758], ["Be", 0.4565, 0.5227, 0.6954], ["O", 0.3109, 0.8638, 0.8326], ["Be", 0.3862, 0.8554, 0.8048], ["Be", 0.2952, 0.3749, 0.7928], ["Be", 0.7235, 0.3136, 0.8019], ["O", 0.9644, 0.4821, 0.9634], ["O", 0.8371, 0.7866, 0.6809], ["Be", 0.2953, 0.919, 0.9454], ["Be", 0.6405, 0.7237, 0.7408], ["O", 0.0478, 0.2134, 0.9099], ["Be", 0.8642, 0.475, 0.7152], ["Be", 0.1098, 0.4801, 0.7407], ["Be", 0.005, 0.5858, 0.8847], ["O", 0.0921, 0.7788, 0.7713], ["Ga", 0.9897, 0.6482, 0.946], ["O", 0.5034, 0.139, 0.7413], ["O", 0.8165, 0.5284, 0.6879], ["Be", 0.2819, 0.7325, 0.6582], ["Ga", 0.9817, 0.5744, 0.7906], ["Be", 0.3178, 0.4718, 0.9499], ["O", 0.9928, 0.0058, 0.961], ["O", 0.6684, 0.8498, 0.6463], ["Be", 0.8739, 0.0426, 0.8261], ["Ga", 0.5221, 0.3764, 0.6587], ["O", 0.4314, 0.2491, 0.8604], ["Be", 0.5057, 0.6786, 0.8678], ["Be", 0.1105, 0.8791, 0.7967], ["Ga", 0.7664, 0.0814, 0.7726], ["O", 0.1991, 0.0245, 0.7859], ["O", 0.8109, 0.2532, 0.9065], ["O", 0.8917, 0.8553, 0.8577], ["O", 0.8054, 0.1494, 0.6427], ["O", 0.3725, 0.2114, 0.644], ["O", 0.724, 0.3956, 0.7314], ["O", 0.2121, 0.2895, 0.8647], ["Be", 0.1989, 0.3084, 0.8985], ["O", 0.6932, 0.6302, 0.7276], ["Be", 0.8282, 0.4892, 0.6542], ["O", 0.4353, 0.7652, 0.8724], ["Be", 0.1118, 0.657, 0.7023], ["O", 0.3593, 0.3349, 0.8175], ["Be", 0.0034, 0.4523, 0.8364], ["O", 0.8614, 0.1828, 0.9609], ["O", 0.181, 0.2544, 0.7765], ["Be", 0.6707, 0.4894, 0.7143], ["O", 0.62, 0.9876, 0.747], ["Be", 0.3931, 0.3369, 0.9431], ["Be", 0.386, 0.0726, 0.7196], ["O", 0.5484, 0.7115, 0.7654], ["O", 0.0197, 0.5332, 0.7207], ["Ga", 0.8737, 0.1372, 0.8916], ["O", 0.9249, 0.0874, 0.757], ["O", 0.2904, 0.5858, 0.7372], ["O", 0.1594, 0.0307, 0.8669], ["O", 0.6311, 0.0008, 0.689], ["Be", 0.2725, 0.1818, 0.8639], ["Be", 0.3182, 0.0995, 0.6675], ["O", 0.2522, 0.6893, 0.6891], ["O", 0.444, 0.0148, 0.9591], ["O", 0.071, 0.3227, 0.732], ["O", 0.4568, 0.4709, 0.962], ["Be", 0.4037, 0.6281, 0.8188], ["Be", 0.3446, 0.5109, 0.6508], ["Be", 0.8034, 0.7719, 0.7136], ["Be", 0.6579, 0.9483, 0.7182], ["Be", 0.6771, 0.903, 0.9306], ["Be", 0.5013, 0.0134, 0.757], ["O", 0.3795, 0.6795, 0.6435], ["O", 0.4998, 0.6836, 0.6939], ["O", 0.4834, 0.5091, 0.6414], ["O", 0.4152, 0.5587, 0.8464], ["Be", 0.156, 0.381, 0.6704], ["O", 0.8774, 0.715, 0.9617], ["Be", 0.9125, 0.9854, 0.7315], ["O", 0.317, 0.3811, 0.92], ["Be", 0.8949, 0.6854, 0.6757], ["Be", 0.1526, 0.7596, 0.8375], ["O", 0.168, 0.343, 0.9644]]}, "definitions": "The barrier for holes is the channel's valence edge less the insulator's, and that for electrons is the insulator's conduction edge less the channel's. By our own rule, the glass's valence edge passes over one filled level for every 20 anions, which in oxides usually puts it 0.2 to 0.7 eV under the highest, and with nitrogen can put it further. Its conduction edge passes over up to as many empty levels that are spread over fewer than ten atoms.", "run_times": ["r²SCAN and HSE06 on the channel's crystal (4 atoms): 11 s on 16 vCPUs (Intel Xeon).", "melt, quench and vibrations of the glass with PET-MAD, 6 runs (156 atoms): 3,368 to 5,011 s each on 4 vCPUs (AMD EPYC).", "r²SCAN relaxation of the glass in the DFT code, 6 runs (156 atoms): 132 to 543 s each on 16 vCPUs (AMD EPYC, Intel Xeon).", "levels of the glass in the DFT code, once with HSE06 and twice with dielectric-dependent PBE0, 6 runs (156 atoms): 239 to 537 s each on 16 vCPUs (AMD EPYC, Intel Xeon).", "melt and quench of the insulator on the channel with PET-MAD, 10 runs (333 atoms): 905 to 2,586 s each on 16 vCPUs (AMD EPYC, Intel Xeon).", "r²SCAN relaxation of the stack in the DFT code, 10 runs (423 atoms): 280 to 641 s each on 16 vCPUs (AMD EPYC, Intel Xeon)."]}